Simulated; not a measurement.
{"material": "amorphous SiO₂/largely crystalline HfO₂ with an oxide layer of 75% Lu and 25% Nb", "family": "dipole layers between amorphous silica and largely crystalline hafnia", "design": {"dopant": "Lu", "codopant": "Nb", "share": 25}, "added_cations_1e14_per_cm2": {"Lu": 5.44, "Nb": 1.81}, "method": "Learned potentials made this structure. NEP89 quenched the two films, and PET-MAD relaxed them, and then, with every mass set to 25 u, melted the middle of the stack at 5000 K, held it at 3200 K for 4.5 ps, cooled it to 1400 K in 9 ps and then to 100 K, and relaxed it. r²SCAN at 500 eV (PAW, Γ point, dipole correction) then relaxed it for up to 12 steps, towards 0.12 eV/Å. Atoms tagged 0 stayed where the potentials put them, and those tagged 2 moved as one body. The undoped stacks' and crystalline oxides' values were calculated beforehand in the DFT code, with the same PAW files. A threshold shift is the vacuum step of a blank, which is the same stack with a layer of HfO₂, less this stack's.", "check_against_measurements": "This method missed its check: for six elements, differences between mean shifts were 0.32 V off, where 0.25 was allowed and predicting no change gives 0.44. That supports a large change's direction, and not its size. The other quantities are unchecked. No measured shift was compared for Lu. No measured shift was compared for Nb.", "limits": "There is no silicon channel, gate metal or fixed charge, and the layer was put at the interface by hand. The potentials have no explicit long-range electrostatics. PET-MAD's energies favour large dipoles more than r²SCAN's do, so it probably exaggerates differences between layers. The slab's free faces can set its gap. The melt's height is fixed by an assumed volume for each oxide, which the added thickness mostly repeats.", "note": "This is one small glass. Its step scatters from glass to glass by 0.6 to 1.2 V, depending on the layer, so only the mean of many is a prediction. A state's shares are as the DFT code divides it among the atoms, and another division would give other shares.", "zero_of_the_shifts": "The blank only adds HfO₂ to HfO₂, which should shift nothing, yet its vacuum step lies 0.26 ± 0.05 V from that of the stack with no layer, for an unknown cause. So the zero of these shifts is unsure by about that much, and those from the blank were mostly more negative than the measured ones. This layer's mean shift is negative from the blank and positive from the stack with no layer, so the calculation doesn't show which way it moves a threshold.", "threshold_shift_of_all_cells_V": {"mean": -0.088, "standard_error": 0.078, "cells": 126, "mean_from_the_stack_with_no_layer": 0.186}, "r2SCAN": {"vacuum_step_hafnia_less_silica_eV": -0.3, "slab_gap_eV": 3.679, "highest_filled_state_shares": {"O": 0.86, "Si": 0.0, "Hf": 0.02, "Lu": 0.11, "Nb": 0.0}, "lowest_empty_state_shares": {"O": 0.32, "Si": 0.0, "Hf": 0.04, "Lu": 0.02, "Nb": 0.61}, "threshold_shift_V": -1.249, "largest_force_left_eV_per_angstrom": 0.104, "dopants": {"Lu": {"effective_coordination_number": 5.7, "oxygen_bond_angstrom": 2.212, "share_of_its_oxygens_on_Si": 0.11, "share_of_its_oxygens_on_Hf": 0.79}, "Nb": {"effective_coordination_number": 4.69, "oxygen_bond_angstrom": 1.929, "share_of_its_oxygens_on_Si": 0.0, "share_of_its_oxygens_on_Hf": 0.73}}, "Si_O_Si_bridges": 46, "oxygens_on_one_Si": 4, "O_O_bonds": 0}, "structure_from_the_learned_potentials": {"cell_angstrom": [10.5, 10.5, 29.0], "elements": "O O Si O O O O O O O Si O O O Si Si O O Si Si O O Si Si O O Si O Si Si O Si Si Si Si Si O Si Si O Si O Si O O O O O Si O O O O O O Si O O O O O O O Si O O Si O O O O O Hf O O Hf O O O O O Hf Hf Hf O Hf O O O O Hf O O O Hf O O Hf Hf O O O O O O O Hf O O O Hf Hf Hf O O O O O O O O Hf O O O Hf Hf Hf O Hf O Hf O O Hf O O O O Hf Hf Hf O O O O Lu O O O Lu O Lu O O Lu Nb O O O Lu O Nb O O Lu", "tags": "0101110100101101000010010111110001110000000001010000111101111101111110002112122122111122222122111122112112122111211221212211211212222112112212211111111111111111111111", "positions_angstrom": [[8.918, 8.432, 8.209], [3.364, 0.039, 12.012], [9.775, 1.052, 6.975], [7.949, 10.201, 9.977], [10.07, 8.502, 10.393], [5.646, 0.775, 10.886], [4.837, 8.443, 7.807], [10.116, 6.699, 12.134], [6.283, 1.078, 8.423], [0.777, 1.049, 6.388], [6.671, 7.939, 11.96], [5.702, 6.305, 5.379], [1.192, 10.434, 10.377], [4.9, 6.651, 9.794], [7.134, 6.383, 6.251], [1.815, 10.142, 11.832], [3.78, 4.45, 5.124], [2.109, 9.531, 5.263], [1.842, 8.138, 6.104], [5.511, 2.351, 7.777], [7.55, 8.366, 13.247], [2.535, 3.349, 7.077], [4.111, 5.93, 5.774], [7.939, 3.896, 10.253], [6.579, 3.515, 7.554], [8.774, 8.418, 15.527], [0.483, 1.272, 9.812], [3.82, 5.125, 11.517], [0.603, 7.633, 11.255], [8.603, 8.724, 9.76], [4.159, 5.885, 7.398], [8.142, 3.76, 7.277], [2.794, 3.078, 8.647], [10.225, 1.639, 12.726], [2.298, 5.2, 10.855], [10.162, 5.068, 12.305], [8.94, 2.442, 6.676], [2.239, 0.499, 5.961], [9.228, 8.556, 6.618], [8.087, 7.658, 5.849], [5.133, 6.892, 8.242], [8.111, 5.044, 6.251], [3.501, 2.99, 5.813], [4.367, 2.756, 8.846], [4.866, 2.257, 6.303], [0.166, 2.607, 13.947], [2.849, 6.98, 5.456], [6.456, 4.6, 10.461], [3.508, 9.333, 8.136], [3.264, 0.193, 7.242], [6.653, 6.576, 7.793], [2.259, 8.384, 7.673], [7.561, 7.765, 10.585], [1.161, 4.578, 11.864], [9.804, 5.074, 13.885], [4.568, 10.093, 11.039], [0.204, 7.961, 6.161], [2.427, 4.429, 9.463], [7.655, 2.313, 10.376], [5.926, 6.468, 12.205], [5.398, 8.888, 11.682], [1.03, 0.581, 12.878], [8.663, 4.085, 8.787], [6.932, 0.955, 9.919], [3.763, 9.718, 9.676], [8.96, 4.434, 11.404], [5.292, 5.614, 10.964], [1.75, 2.019, 9.185], [10.366, 2.034, 11.115], [9.102, 10.183, 6.366], [2.8, 1.732, 5.03], [9.939, 0.973, 8.595], [10.293, 7.993, 23.543], [1.418, 2.675, 19.675], [7.743, 0.738, 15.946], [6.793, 2.745, 23.545], [3.447, 10.476, 18.452], [1.546, 4.038, 23.917], [3.293, 1.27, 22.156], [5.048, 10.361, 20.416], [10.291, 9.244, 21.959], [3.293, 2.744, 23.543], [8.338, 10.2, 14.488], [3.265, 8.998, 19.83], [8.49, 10.358, 20.259], [6.698, 3.824, 19.849], [8.543, 1.599, 23.97], [3.293, 6.521, 22.158], [6.794, 6.52, 22.157], [8.541, 9.288, 23.917], [8.543, 5.408, 22.445], [10.272, 7.736, 18.059], [10.294, 6.522, 22.154], [1.542, 1.597, 23.968], [8.544, 6.586, 14.609], [3.997, 7.494, 14.621], [6.747, 7.612, 18.161], [5.08, 1.176, 18.881], [3.293, 7.994, 23.544], [5.042, 1.598, 23.969], [1.507, 10.477, 20.201], [6.51, 10.277, 18.354], [10.292, 1.271, 22.157], [9.033, 5.748, 16.28], [4.965, 2.622, 20.298], [5.044, 6.848, 23.969], [10.467, 9.066, 16.54], [6.792, 9.243, 21.961], [10.292, 3.995, 21.963], [3.38, 7.868, 17.646], [5.149, 6.381, 18.402], [4.932, 5.707, 14.558], [6.794, 7.993, 23.544], [3.942, 4.053, 14.562], [9.195, 2.522, 19.299], [5.039, 4.038, 23.918], [8.539, 4.04, 23.919], [6.726, 5.074, 18.341], [6.793, 1.271, 22.157], [3.33, 10.184, 14.944], [8.545, 6.847, 23.97], [5.043, 0.157, 22.444], [8.56, 4.944, 20.302], [1.679, 10.176, 16.766], [3.293, 3.994, 21.959], [1.733, 1.062, 18.342], [6.796, 8.921, 19.807], [1.542, 0.158, 22.442], [5.081, 5.145, 20.274], [5.043, 5.408, 22.445], [5.042, 9.288, 23.918], [8.541, 0.159, 22.444], [6.792, 3.993, 21.961], [1.533, 5.114, 20.34], [10.203, 9.057, 19.833], [1.541, 9.288, 23.915], [10.17, 10.4, 18.184], [6.659, 2.389, 18.426], [3.293, 9.242, 21.96], [10.293, 2.744, 23.545], [3.257, 3.772, 19.898], [1.542, 5.408, 22.445], [1.542, 6.848, 23.97], [1.316, 2.408, 16.633], [1.707, 6.689, 10.512], [4.814, 5.648, 16.491], [1.572, 1.017, 15.02], [8.813, 0.894, 12.931], [1.573, 7.934, 19.861], [8.575, 7.837, 20.002], [3.252, 4.002, 16.552], [3.509, 2.446, 18.177], [0.001, 4.169, 15.828], [4.915, 7.839, 19.91], [1.502, 8.604, 12.186], [8.211, 0.97, 18.062], [3.039, 8.579, 15.793], [10.345, 4.854, 18.315], [6.891, 5.687, 14.504], [10.203, 10.496, 15.086], [8.497, 6.335, 18.371], [1.625, 5.265, 16.324], [10.302, 3.833, 19.883], [3.335, 5.138, 18.459], [1.3, 7.973, 15.49], [1.535, 6.345, 18.34]]}, "structure_after_r2SCAN": {"cell_angstrom": [10.5, 10.5, 29.0], "elements": "O O Si O O O O O O O Si O O O Si Si O O Si Si O O Si Si O O Si O Si Si O Si Si Si Si Si O Si Si O Si O Si O O O O O Si O O O O O O Si O O O O O O O Si O O Si O O O O O Hf O O Hf O O O O O Hf Hf Hf O Hf O O O O Hf O O O Hf O O Hf Hf O O O O O O O Hf O O O Hf Hf Hf O O O O O O O O Hf O O O Hf Hf Hf O Hf O Hf O O Hf O O O O Hf Hf Hf O O O O Lu O O O Lu O Lu O O Lu Nb O O O Lu O Nb O O Lu", "tags": "0101110100101101000010010111110001110000000001010000111101111101111110002112122122111122222122111122112112122111211221212211211212222112112212211111111111111111111111", "positions_angstrom": [[8.918, 8.432, 8.209], [3.379, -0.047, 12.017], [9.775, 1.052, 6.975], [7.952, 10.154, 9.952], [10.035, 8.394, 10.446], [5.661, 0.709, 10.885], [4.837, 8.443, 7.807], [10.164, 6.573, 12.221], [6.283, 1.078, 8.423], [0.777, 1.049, 6.388], [6.621, 7.794, 11.883], [5.702, 6.305, 5.379], [1.212, 10.361, 10.327], [4.85, 6.57, 9.77], [7.134, 6.383, 6.251], [1.843, 10.038, 11.778], [3.78, 4.45, 5.124], [2.109, 9.531, 5.263], [1.842, 8.138, 6.104], [5.511, 2.351, 7.777], [7.459, 8.135, 13.194], [2.535, 3.349, 7.077], [4.111, 5.93, 5.774], [7.915, 3.848, 10.234], [6.579, 3.515, 7.554], [8.628, 7.767, 15.482], [0.486, 1.223, 9.827], [3.799, 5.0, 11.518], [0.582, 7.521, 11.295], [8.595, 8.671, 9.767], [4.159, 5.885, 7.398], [8.142, 3.76, 7.277], [2.794, 3.078, 8.647], [10.133, 1.313, 12.741], [2.268, 5.108, 10.866], [10.147, 4.941, 12.307], [8.94, 2.442, 6.676], [2.239, 0.499, 5.961], [9.228, 8.556, 6.618], [8.087, 7.658, 5.849], [5.133, 6.892, 8.242], [8.111, 5.044, 6.251], [3.501, 2.99, 5.813], [4.367, 2.756, 8.846], [4.866, 2.257, 6.303], [-0.099, 2.187, 14.06], [2.849, 6.98, 5.456], [6.401, 4.483, 10.383], [3.508, 9.333, 8.136], [3.264, 0.193, 7.242], [6.653, 6.576, 7.793], [2.259, 8.384, 7.673], [7.525, 7.692, 10.508], [1.137, 4.432, 11.844], [9.737, 4.748, 13.857], [4.581, 10.032, 11.035], [0.204, 7.961, 6.161], [2.425, 4.43, 9.43], [7.68, 2.258, 10.368], [5.931, 6.336, 12.11], [5.37, 8.774, 11.61], [1.056, 0.428, 12.858], [8.663, 4.085, 8.787], [6.941, 0.909, 9.917], [3.756, 9.713, 9.667], [8.929, 4.406, 11.364], [5.254, 5.504, 10.916], [1.744, 2.026, 9.224], [10.306, 1.862, 11.169], [9.102, 10.183, 6.366], [2.8, 1.732, 5.03], [9.939, 0.973, 8.595], [10.058, 7.139, 23.54], [1.318, 1.873, 19.735], [7.818, 0.12, 15.943], [6.557, 1.891, 23.543], [3.186, 9.745, 18.546], [1.31, 3.184, 23.914], [3.057, 0.416, 22.153], [4.86, 9.535, 20.402], [10.056, 8.391, 21.957], [3.057, 1.89, 23.541], [8.352, 9.644, 14.405], [3.059, 8.19, 19.831], [8.268, 9.534, 20.218], [6.436, 3.05, 19.877], [8.308, 0.746, 23.967], [3.057, 5.667, 22.155], [6.558, 5.666, 22.154], [8.306, 8.434, 23.915], [8.308, 4.554, 22.442], [10.052, 6.948, 17.996], [10.058, 5.668, 22.151], [1.306, 0.744, 23.965], [8.282, 5.925, 14.69], [3.816, 6.787, 14.629], [6.55, 6.819, 18.155], [4.887, 0.384, 18.893], [3.058, 7.14, 23.542], [4.807, 0.744, 23.966], [1.226, 9.655, 20.22], [6.284, 9.473, 18.3], [10.057, 0.417, 22.154], [8.683, 4.957, 16.275], [4.745, 1.806, 20.32], [4.808, 5.994, 23.967], [10.332, 8.304, 16.495], [6.556, 8.39, 21.958], [10.056, 3.141, 21.96], [3.23, 7.136, 17.673], [4.927, 5.603, 18.41], [4.687, 4.98, 14.565], [6.559, 7.139, 23.542], [3.703, 3.32, 14.534], [9.323, 1.624, 19.098], [4.803, 3.185, 23.915], [8.304, 3.186, 23.917], [6.477, 4.277, 18.349], [6.558, 0.417, 22.155], [3.242, 9.493, 14.976], [8.31, 5.994, 23.967], [4.807, -0.696, 22.442], [8.348, 4.02, 20.271], [1.539, 9.432, 16.763], [3.057, 3.14, 21.957], [1.451, 0.273, 18.396], [6.581, 8.124, 19.785], [1.306, -0.696, 22.439], [4.832, 4.346, 20.284], [4.807, 4.554, 22.442], [4.806, 8.434, 23.915], [8.306, -0.695, 22.442], [6.557, 3.139, 21.959], [1.292, 4.298, 20.31], [10.0, 8.225, 19.818], [1.305, 8.435, 23.913], [10.02, 9.576, 18.159], [6.56, 1.563, 18.561], [3.057, 8.389, 21.958], [10.057, 1.89, 23.543], [3.08, 2.974, 19.878], [1.306, 4.554, 22.442], [1.306, 5.994, 23.967], [1.124, 1.68, 16.667], [1.669, 6.584, 10.528], [4.634, 4.894, 16.477], [1.505, 0.323, 15.058], [8.819, 0.398, 12.862], [1.36, 7.133, 19.838], [8.368, 7.003, 20.013], [3.044, 3.236, 16.541], [3.387, 1.698, 18.136], [-0.23, 3.461, 15.855], [4.709, 7.03, 19.921], [1.529, 8.509, 12.149], [8.057, 0.146, 18.072], [2.916, 7.886, 15.832], [10.136, 4.086, 18.286], [6.634, 5.049, 14.307], [10.252, 9.668, 14.894], [8.28, 5.508, 18.409], [1.425, 4.527, 16.314], [10.154, 3.035, 19.86], [3.128, 4.376, 18.445], [1.206, 7.205, 15.537], [1.317, 5.563, 18.303]]}, "run_times": ["melt and quench of 2 cells with the learned potential PET-MAD, 64 runs (166 atoms): 3,004 to 6,030 s each on 4 vCPUs (AMD EPYC).", "r²SCAN relaxation, 127 runs (166 atoms): 113 to 1,209 s each on 16 vCPUs (AMD EPYC, Intel Xeon).", "HSE06 single point, 4 runs (166 atoms): 428 to 587 s each on 16 vCPUs (AMD EPYC)."]}